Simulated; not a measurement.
{"formula": "Y4Sc5", "space_group": "Fmmm", "property": "magnetic ground state among collinear orders", "method": {"name": "r²SCAN", "program": "dft", "known_error": "On metals with no moment on V to Ni or in an f shell in our tests, it told rightly whether a magnet has a net moment or is an antiferromagnet in 4 of 7, gave moments to 7 of 18 that have no magnetic order, and made weak magnets' moments several times too large. Its competing phases and elements may have used any of our builds. Put on one zero, their energies agreed within 0.13 meV per atom in nine of ten, but about one magnetic run in fifty ended in another state."}, "notes": ["The moments are spins alone, and a site's is that within a sphere whose radius is about 0.4 of its atom's shortest bond.", "A label such as Sc2 counts that element's sites, in the structure's order.", "r²SCAN can give a metal moments that are too large, or that the real one lacks, and can choose the wrong order."], "caution": "Some of these results are doubtful; see the notes after them.", "values": {"magnetic_order": "antiferromagnetic", "kind_of_order_is_decided_in_this_method": false, "net_moment_μB_per_formula_unit": 0.0, "site_moments_μB": {"Y": [0.28, -0.28], "Sc2": [0.44, -0.44]}, "list_of_orders": [{"order": "parallel spins (0.1 μB on Y and 0.5 μB on Sc)", "energy_meV_per_magnetic_atom": -0.4}, {"order": "parallel spins (no moment on Y and 0.5 μB on Sc)", "energy_meV_per_magnetic_atom": 0}, {"order": "spins opposed in half of the Sc–Sc pairs at 3.26 Å, all of the Sc–Y pairs at 3.35 Å, none at 3.50 Å and half of the Sc–Sc pairs at 3.62 Å (0.2 μB on only half of the Y and 0.3 μB on Sc)", "energy_meV_per_magnetic_atom": 2.5}, {"order": "the ground state's order (spins opposed in all of the Sc–Y pairs at 3.50 Å and all of the Sc–Sc pairs at 3.62 Å)", "energy_meV_per_magnetic_atom": 13.9}]}, "structure": {"cell": {"a": 4.996, "b": 13.997, "c": 14.858}, "sites": [["Y", "16m", 0, 0.1582, 0.162], ["Sc", "4a", 0, 0, 0], ["Sc", "8h", 0, 0.3439, 0], ["Sc", "8i", 0, 0, 0.3371]], "relaxed_in": "r²SCAN", "starting_structure": "a calculated one from the Alexandria database"}, "ground_state": {"method": "r²SCAN", "program": "dft", "energy_above_hull_meV_per_atom": 101}, "notes_on_the_results": {"notes": ["By their coarse meshes of k-points, the list's energies can be several meV off.", "The crystal's relaxation began in space group I4/mmm with 9 atoms in the primitive cell, and didn't keep that symmetry.", "The magnetic order is undecided, since the lowest states are too close to rank with confidence. One of them has a net moment of 3.9 μB per formula unit, and the values are for another. Spins are parallel out to 3.47 Å, and opposed in all of the Sc2–Y pairs at 3.54 Å and in all of the Y–Y pairs at 3.58 Å. The spins form alternating (010) layers, 2.6 to 4.4 Å apart. In the usual tetragonal axes of the undistorted crystal, they are (110) layers.", "This is the lowest state found from 13 collinear starts. The list's distances and energies, per magnetic atom, are from rougher runs with fewer k-points, on the structure relaxed from parallel spins. With the two compared states relaxed and with the full k-points, this state lies 3.3 meV per magnetic atom below the state that is the list's zero. The list leaves out further states, from +10.3 up. The atoms that count as magnetic here are all of the Y and 2/5 of the Sc.", "This order ends lower than in the list, after a relaxation that strains the crystal by up to 3.6% and shifts atoms by up to 0.08 Å."]}}